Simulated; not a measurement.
{"formula": "Fe(CO3)(O2)", "space_group": "P1", "property": "electric field gradients and quadrupole couplings", "method": {"name": "r²SCAN+U+rVV10 (U = 2.5 eV on Fe)", "program": "dft", "known_error": "In our tests on 74 crystals, none a known magnet or with a U, 83 quadrupole couplings lay typically 10% from the measured ones, but small ones can be far off, and in four salts with nearly degenerate d orbitals Fe's Mössbauer splittings were mostly 1.6 to 3 times too large."}, "notes": ["The gradients are for atoms at rest. Vzz is the tensor's principal value of largest size. A coupling is the size of eQVzz/h, for the isotope's tabulated quadrupole moment Q (Stone, IAEA, INDC(NDS)-0833, 2021). A site's number counts its element's sites in the structure's order.", "The gradients are those of the magnetic state, whose order, uneven filling of the orbitals or slight distortion can give a site a gradient or an asymmetry that the structure's symmetry forbids. Where it makes a site's atoms differ, the largest is given. An NQR line leaves out the hyperfine field of that order, which would split it.", "The remaining notes are on the crystal's structure and ground state.", "In our tests on oxides, the gap in r²SCAN with a U missed measured ones by 0.5 eV on average, and was about as often too wide as too narrow.", "r²SCAN+U+rVV10 can choose the wrong magnetic order, or give one to a crystal that really has none."], "caution": "Some of these results are doubtful; see the notes after them.", "values": {"sites": {"Fe": {"Vzz_1e21_V_per_m2": -4.86, "asymmetry": 0.56}, "C": {"Vzz_1e21_V_per_m2": 2.74, "asymmetry": 0.34}, "O1": {"Vzz_1e21_V_per_m2": 20.1, "asymmetry": 0.72, "Vzz_axis": "towards a neighbouring O", "isotope": "17O", "quadrupole_coupling_size_MHz": 12.4, "highest_NQR_line_MHz": 3.44}, "O2": {"Vzz_1e21_V_per_m2": 11.3, "asymmetry": 0.91, "Vzz_axis": "towards a neighbouring C", "isotope": "17O", "quadrupole_coupling_size_MHz": 6.97, "highest_NQR_line_MHz": 1.87}, "O3": {"Vzz_1e21_V_per_m2": 11.4, "asymmetry": 0.95, "Vzz_axis": "along b (towards a neighbouring C)", "isotope": "17O", "quadrupole_coupling_size_MHz": 7.07, "highest_NQR_line_MHz": 1.88}, "O4": {"Vzz_1e21_V_per_m2": 11.6, "asymmetry": 0.97, "isotope": "17O", "quadrupole_coupling_size_MHz": 7.15, "highest_NQR_line_MHz": 1.9}, "O5": {"Vzz_1e21_V_per_m2": 20.0, "asymmetry": 0.73, "Vzz_axis": "towards a neighbouring O", "isotope": "17O", "quadrupole_coupling_size_MHz": 12.4, "highest_NQR_line_MHz": 3.43}}}, "structure": {"cell": {"a": 3.808, "b": 4.425, "c": 4.564, "alpha": 82.5, "beta": 78.27, "gamma": 88.47}, "sites": [["Fe", "1a", 0, 0, 0], ["C", "1a", 0.4916, 0.4894, 0.0027], ["O", "1a", 0.0568, -0.0061, 0.5478], ["O", "1a", 0.2974, 0.3828, 0.8462], ["O", "1a", 0.4948, 0.7866, 1.0041], ["O", "1a", 0.681, 0.3273, 0.1605], ["O", "1a", 0.8998, 0.7897, 0.4408]], "relaxed_in": "r²SCAN+U+rVV10 (U = 2.5 eV on Fe)", "starting_structure": "a calculated one from the Alexandria database"}, "ground_state": {"method": "r²SCAN+U+rVV10", "program": "dft", "energy_above_hull_meV_per_atom": 165, "magnetic_order": "antiferromagnetic"}, "notes_on_the_results": {"notes": ["By Löwdin's projections, O1's p orbital along the axis of Vzz holds 1.13 electrons, and the two across it 1.65 each on average; O4's p orbital along the axis of Vzz holds 1.46 electrons, and the two across it 1.71 each on average; O5's p orbital along the axis of Vzz holds 1.12 electrons, and the two across it 1.61 each on average. These counts move charge from anions to cations, so they compare only between sites with like neighbours, and to about 0.03 electron. In our tests such counts followed large changes of a gradient, but not always those of about 10%.", "Where the asymmetry is near 1, Vzz's sign and axis say little.", "The remaining notes are on the crystal's structure and ground state.", "The crystal's relaxation moved far from the starting structure.", "The crystal's strongest bonds, judged by their lengths, formed layers before its relaxation, and now form a three-dimensional network."]}, "run_times": {"this_property": ["r²SCAN+U+rVV10 single point with electric field gradients (14 atoms, 280 k-points, spin-polarised): 49 s on 16 vCPUs (AMD EPYC).", "r²SCAN+U+rVV10 single point (14 atoms, 280 k-points, spin-polarised): 58 s on 16 vCPUs (AMD EPYC).", "Together these used 29 vCPU-minutes."]}}